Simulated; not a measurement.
{"formula": "SrHgF5", "space_group": "C2/c", "property": "magnetic ground state among collinear orders", "method": {"name": "r²SCAN", "program": "dft", "known_error": "On insulators without a U in our tests, it told rightly whether a magnet has a net moment or is an antiferromagnet in 124 of 135, missed measured ordered moments by 0.4 μB on average, and gave an order to 9 of 22 that really have none. Its competing phases and elements may have used any of our builds. Put on one zero, their energies agreed within 0.13 meV per atom in nine of ten, but about one magnetic run in fifty ended in another state."}, "notes": ["The moments are spins alone, and a site's is that within a sphere whose radius is about 0.4 of its atom's shortest bond.", "A label such as F1 counts that element's sites, in the structure's order.", "The values with spin–orbit coupling rest on a further run, with no atom moved and the spins started along c. All the others leave it out."], "caution": "Some of these results are doubtful; see the notes after them.", "values": {"magnetic_order": "antiferromagnetic", "kind_of_order_is_decided_in_this_method": true, "net_moment_μB_per_formula_unit": 0.0, "site_moments_μB": {"Hg": [0.33, -0.33], "F1": [0.06, -0.06], "F2": [0.11, -0.11], "F3": [0.16, -0.16]}, "with_spin_orbit": {"sizes_of_spin_moments_μB": {"Hg": 0.33, "F": 0.12}}, "without_it_on_the_same_k_points": {"sizes_of_spin_moments_μB": {"Hg": 0.33, "F": 0.12}}, "list_of_orders": [{"order": "the ground state's order (spins opposed in none of the Hg–Hg pairs at 4.26 Å and half at 6.03 Å)", "energy_meV_per_magnetic_atom": -9.6}, {"order": "spins opposed in half of the Hg–Hg pairs at 4.26 Å and half at 6.03 Å", "energy_meV_per_magnetic_atom": -5.1}, {"order": "spins opposed in all of the Hg–Hg pairs at 4.26 Å and half at 6.03 Å", "energy_meV_per_magnetic_atom": -1.8}, {"order": "spins opposed in half of the Hg–Hg pairs at 4.26 Å and 3/4 at 6.03 Å", "energy_meV_per_magnetic_atom": -0.5}, {"order": "parallel spins", "energy_meV_per_magnetic_atom": 0}]}, "structure": {"cell": {"a": 9.823, "b": 7.016, "c": 8.52, "beta": 115.78}, "sites": [["Sr", "4e", 0, 0.4597, 0.25], ["Hg", "4a", 0, 0, 0], ["F", "4e", 0, 0.1143, 0.25], ["F", "8f", 0.002, 0.3107, 0.972], ["F", "8f", 0.2299, 0.0048, 0.616]], "relaxed_in": "r²SCAN", "starting_structure": "a calculated one from the Alexandria database"}, "ground_state": {"method": "r²SCAN", "program": "dft", "energy_above_hull_meV_per_atom": 62}, "notes_on_the_results": {"notes": ["By their coarse meshes of k-points, the list's energies can be several meV off.", "The crystal's relaxation moved far from the starting structure.", "Spins are parallel out to 4.26 Å, and opposed in half of the Hg–Hg pairs at 6.03 Å and in all at 7.02 Å. The spins form alternating (110) layers, 5.5 Å apart.", "This is the lowest state found from 14 collinear starts. The list's distances and energies, per Hg, are from rougher runs with fewer k-points, on the structure relaxed from parallel spins. With the full k-points, and relaxed only where that promised a gain, this state lies 9.8 meV per Hg below parallel spins. Relaxing this order promised next to no gain, so its structure is the one to which the parallel start relaxed. The list leaves out further states, from −0.5 up. In the list, the state at 0 is a metal.", "In r²SCAN, a gap as narrow as this crystal's is often half the real one, or less."]}}